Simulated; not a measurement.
{"formula": "CuF2·2H2O", "space_group": "C2/m", "property": "relaxed structure and formation energy", "method": {"name": "r²SCAN+rVV10", "program": "dft", "known_error": "On molecular and organic crystals with hydrogen in our tests, none with a Hubbard U, it put 14 formation energies 0.1 eV per atom below their measured enthalpies, and made volumes 5% too small, on average. Its competing phases and elements may have used any of our builds. Put on one zero, their energies agreed within 0.13 meV per atom in nine of ten, but about one magnetic run in fifty ended in another state."}, "notes": ["A learned potential took the relaxation's first steps, and DFT finished it. No distortion of lower symmetry was looked for, except any that an order of spins or orbitals brings, so the crystal may be unstable against one.", "The hull is built from a list of measured and predicted phases of these elements, in the same method. Most of those were relaxed by a learned potential and then loosely by DFT, which in a few left the potential's cell as it was.", "In our tests the cohesive energies of 22 transition metals missed by 0.4 eV per atom on average, and a compound carries its elements' errors in proportion.", "The formation energy leaves out zero-point energy, which matters with so much hydrogen.", "The cohesive energy is relative to free atoms, and not to free molecules.", "The formation energy is relative to fcc Cu, O₂ molecules, H₂ molecules and F₂ molecules.", "Our list of phases has no other structure of this formula, so none was compared.", "Its gap is called direct or indirect in the zone of the magnetic cell, which is twice as large as the crystal's primitive cell and folds its bands.", "Without a U, the gap in r²SCAN+rVV10 of a compound with moments on an open d shell can be several times too narrow.", "r²SCAN+rVV10 can choose the wrong magnetic order, or give one to a crystal that really has none."], "structure": {"cell": {"a": 6.39, "b": 7.34, "c": 3.228, "beta": 106.76}, "sites": [["Cu", "2a", 0, 0, 0], ["O", "4g", 0, 0.2604, 0], ["H", "8j", 0.1063, 0.3375, 0.2066], ["F", "4i", 0.2355, 0, 0.5228]], "relaxed_in": "r²SCAN+rVV10", "before_relaxation": {"source": "a calculated one from the Materials Project", "space_group": "C2/m", "cell": {"a": 6.817, "b": 7.338, "c": 3.377, "beta": 110.86}, "sites": [["Cu", "2a", 0, 0, 0], ["O", "4g", 0, 0.2604, 0], ["H", "8j", 0.1098, 0.3388, 0.2028], ["F", "4i", 0.2333, 0, 0.5449]]}}, "values": {"formation_energy_eV_per_atom": -1.355, "energy_above_hull_meV_per_atom": 0, "cohesive_energy_eV_per_atom": 3.68, "band_gap_eV": 1.95, "gap_is_direct": false, "least_direct_gap_eV": 2.01, "density_g_per_cm3": 3.15, "volume_Å3_per_atom": 8.05, "magnetic_order": "antiferromagnetic", "kind_of_order_is_decided_in_this_method": true, "net_moment_μB_per_formula_unit": 0.0, "dimensions_of_bonding": 0, "is_polar": false, "nearest_neighbours_Å": {"O–H": 0.98, "H–F": 1.64, "Cu–F": 1.91}, "neighbours": {"Cu": "4 F (2 at 1.91 and 2 at 2.44 Å) and 2 O at 1.91 Å [CuF₄O₂ octahedron, uneven bonds, angles 85 to 95°]", "O": "2 H at 0.98 Å (110° apart) and 1 Cu at 1.91 Å", "H": "1 O at 0.98 Å, facing 1 F at 1.64 Å (O–H···F 168°)", "F": "2 H at 1.64 Å (bonded to other atoms) and 2 Cu at 1.91 and 2.44 Å (Cu–F–Cu 95°)"}, "shortest_distances_of_other_pairs_Å": {"Cu–Cu": 3.23}, "lowest_mixture_of_other_formulas": [{"formula": "(H3O)F", "space_group": "Pnma", "share_of_atoms": 0.556, "formation_energy_eV_per_atom": -1.363, "structure_is_from": "the Materials Project"}, {"formula": "Cu(OH)F", "space_group": "P2_1/c", "share_of_atoms": 0.444, "formation_energy_eV_per_atom": -1.331, "structure_is_from": "the Materials Project"}], "energy_above_that_mixture_meV_per_atom": -6}, "measured": ["Measured: density 2.934 g/cm³ (monoclinic, 298 K).", "Measured: density 2.93 g/cm³ (monoclinic, 298 K).", "Measured: density 2.934 g/cm³.", "Measured: formation enthalpy -274.5 kcal/mol for CuF2(H2O)2, or -1.323 eV/atom (298 K).", "Measured: formation enthalpy -1.3341 eV/atom (single crystal, 298.15 K).", "Measured: formation enthalpy -1169 kJ/mol for CuF2(H2O)2 (monoclinic)."], "notes_on_the_results": {"notes": ["Through its 2 O and 4 F, Cu shares edges with 2 Cu.", "The strongest bonds, judged by their lengths, form separate CuO₂H₄F₂ groups, and the shortest contact between those is H–F at 1.64 Å. Between atoms other than H it is Cu–F at 2.44 Å."]}, "run_times": {"relaxation_and_ground_state": ["r²SCAN+rVV10 single point, 9 runs: from 6 s (9 atoms, 120 k-points, light settings) to 9 s (9 atoms, 120 k-points, spin-polarised) on 4 vCPUs (AMD EPYC), summing to 67 s.", "r²SCAN+rVV10 single point, 9 runs (spin-polarised, light settings): from 5 s (18 atoms, 72 k-points) to 9 s (18 atoms, 180 k-points) on 16 vCPUs (AMD EPYC), summing to 59 s.", "r²SCAN+rVV10 relaxation, 6 runs (spin-polarised): from 8 s (9 atoms, 540 k-points, 2 steps) to 13 s (18 atoms, 252 k-points, 5 steps) on 16 vCPUs (AMD EPYC), summing to 61 s.", "r²SCAN+rVV10 single point with band energies, 2 runs (18 atoms, 252 k-points, spin-polarised): 9 s (bands at 165 k-points) and 10 s (bands at 53 k-points) on 16 vCPUs (AMD EPYC).", "Together these used 42 vCPU-minutes."]}}